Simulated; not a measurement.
{"formula": "Ag3AsS4", "space_group": "I-42m", "property": "point defect", "of": {"defect": "Ag vacancy", "site": ["Ag", "2a", 0, 0, 0]}, "method": {"name": "r²SCAN supercell at one k-point, searched from several starting structures in PBEsol, corrected for its size, and set against HSE06's band edges", "program": "VASP 6.6.1, with our DFT code for the band edges and the permittivity, and pydefect 0.10.1 for the correction"}, "notes": ["Only the nearest neighbours are listed, so longer bonds may be left out.", "The remaining notes are on the crystal's structure and ground state.", "r²SCAN puts Cu's and Ag's filled d levels too high, so such a compound's gap is typically 0.6 to 1.1 eV too narrow, and can close."], "caution": "Some of these results are doubtful; see the notes after them.", "values": {"host_band_gap_eV": 1.51, "stable_charges": [0, -1], "transition_levels": [{"charges": "0/-1", "above_valence_band_eV": 0.09, "below_conduction_band_eV": 1.43, "kind": "shallow acceptor"}], "formation_energy_with_fermi_level_at_valence_band_top_eV": {"0": 1.1, "-1": 1.19}, "formation_energy_with_fermi_level_in_mid_gap_eV": 0.43, "growth_for_these_energies": {"favours_the_defect": "most", "chemical_potentials_from_elements_at_0_K_eV": {"Ag": -0.24}, "in_equilibrium_with": ["the phases into which the crystal would decompose, in its place", "elemental S", "solid Ag₃AsS₃ from the Materials Project", "solid AgAsS₂ from the Materials Project"]}}, "structure": {"cell": {"a": 5.726, "c": 11.098}, "sites": [["Ag", "2a", 0, 0, 0], ["Ag", "4d", 0, 0.5, 0.25], ["As", "2b", 0, 0, 0.5], ["S", "8i", 0.222, 0.222, 0.3851]], "relaxed_in": "r²SCAN", "starting_structure": "a calculated one from the Open Quantum Materials Database"}, "ground_state": {"method": "r²SCAN", "program": "our DFT code", "energy_above_hull_meV_per_atom": 10, "magnetic_order": "none"}, "notes_on_the_results": {"notes": ["Charges from +1 to −1 were calculated, in a supercell of 48 atoms whose images lie 10.6 Å apart. There, at one mean-value k-point, away from Γ, VASP relaxed nine defect structures with PBEsol, and then, with r²SCAN, the best at each charge that the defect held. A relaxation stops, often at its first step in the second functional, once it is predicted to gain under 4 meV more in the first or 8 meV in the second, and that gain is counted. One that runs out of steps may have up to 50 meV left. The size correction (after Kumagai and Oba) uses a static permittivity taken as 10.0 to 11.0 by axis. In our DFT code's perturbation theory with r²SCAN a polar vibration is too near zero in frequency to fix the permittivity, and that vibration is taken as real and very soft. Of two sites it is on the one that is lowest at a charge of −1, by 0.12 eV in PBEsol. Its other charges were started only there, and on another site its levels may differ.", "Aligned by the mean electrostatic potential, HSE06's valence-band top lies 0.49 eV below r²SCAN's, and its conduction-band bottom 0.26 eV above r²SCAN's, whose gap is 0.77 eV with the supercell's settings. Unless it is said below, a deep level stays put while those edges move, so its depth changes by that edge's shift.", "The level (0/−1) is shallow: no deeper state of its hole was found by a search that began in PBEsol, and a hydrogen-like model with a calculated band mass of 0.71 free-electron masses binds it by roughly 0.085 eV. No positive state was found to be stable in the gap (though the crossing (+1/−1) lies only 0.21 eV inside the valence band).", "At a charge of −1, its 4 nearest S (at first 2.59 Å away) move about 0.1 Å inwards.", "At a charge of +1 it or the atoms near it can rearrange, but the best such structure that was found misses being stable by 0.50 eV where it comes nearest: one S atom nearby moves 1.1 Å towards the site, and then has 1 S at 1.96 Å, while one other S atom moves 1.0 Å towards the site.", "These energies put the crystal 8 meV per atom above its competing phases of other formulas, which is within the functional's error, so it is taken as level with them, which narrows the chemical potentials' range or fixes them.", "These numbers aren't settled, and are only for information. With the Fermi level at the valence-band top, the formation energy came out at 1.60 eV at a charge of +1.", "With the Fermi level less than 0.33 eV below the conduction-band bottom its energy is below zero, so it would form until it had pushed the Fermi level back.", "The remaining notes are on the crystal's structure and ground state.", "The crystal lies 10 meV per atom above another structure of this formula, a measured one (COD 1509825) in space group Pmn2_1."], "on_the_method": {"known_error": "This sort of defect wasn't checked systematically, but donors' levels deeper than 0.1 eV were 0.4 eV from measured ones on average, and anion vacancies' 0.6 eV; formation energies were 0.5 eV off for Schottky and Frenkel pairs, nearly all in halides, and a like calculation of neutral oxygen vacancies was 0.8 eV off."}}, "run_times": {"this_property": ["Our DFT code, r²SCAN single point (8 atoms, 75 k-points): 7 s on 4 vCPUs (AMD EPYC).", "Our DFT code, HSE06 single point with band energies (8 atoms, 75 k-points, bands at 3 k-points): 53 s on 16 vCPUs (AMD EPYC).", "Our DFT code, r²SCAN single point with band energies (8 atoms, 5×5×5 k-mesh, bands at 4 k-points): 8 s on 4 vCPUs (AMD EPYC).", "Our DFT code, r²SCAN DFPT Γ-point phonons, permittivity and Born charges with their ground state (8 atoms, 200 k-points, further k-points of its own for the field's response): 64 s on 16 vCPUs (AMD EPYC).", "Our DFT code, r²SCAN DFPT Γ-point phonons with their ground state (8 atoms, 864 k-points): 2.6 min on 16 vCPUs (Intel Xeon).", "pydefect, finite-size charge corrections, 8 runs: 2 to 3 s each on 4 vCPUs (AMD EPYC), summing to 17 s.", "Its runs, timed or not, include those on the perfect crystal, and any on an element, but not those behind its hull of competing phases."]}}